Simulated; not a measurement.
{"formula": "V3O4F2", "space_group": "C2/m", "property": "relaxed structure and formation energy", "method": {"name": "r²SCAN+U (U = 1 eV on V)", "program": "dft", "known_error": "On oxides and halides with a U in our tests, it missed measured formation enthalpies by 0.03 eV per atom and volumes by 1% on average. Its competing phases and elements may have used any of our builds. Put on one zero, their energies agreed within 0.13 meV per atom in nine of ten, but about one magnetic run in fifty ended in another state."}, "notes": ["A learned potential took the relaxation's first steps, and DFT finished it. No distortion of lower symmetry was looked for, except any that an order of spins or orbitals brings, so the crystal may be unstable against one.", "The hull is built from a list of measured and predicted phases of these elements, in the same method. Most of those were relaxed by a learned potential and then loosely by DFT, which in a few left the potential's cell as it was.", "The energies of the metals with a U, and of O₂, F₂ and Cl₂, each have a shift that is fitted to measured formation enthalpies.", "In our tests on fluorides of Cr and Co, the method favoured the metal's higher valence by about 0.2 eV per metal atom, which bears on the energy above the hull.", "A label such as V1 counts that element's sites, in the structure's order.", "The formation energy is relative to V's fitted energy, O₂'s fitted energy and F₂'s fitted energy.", "In our tests on oxides, the gap in r²SCAN with a U missed measured ones by 0.5 eV on average, and was about as often too wide as too narrow.", "r²SCAN+U can choose the wrong magnetic order, or give one to a crystal that really has none."], "caution": "Some of these results are doubtful; see the notes after them.", "structure": {"cell": {"a": 6.848, "b": 6.323, "c": 8.885, "beta": 90.25}, "sites": [["V", "2a", 0, 0, 0], ["V", "2d", 0, 0.5, 0.5], ["V", "4i", 0.0001, 0, 0.3251], ["V", "4i", 0.452, 0, 0.1653], ["O", "4g", 0, 0.3072, 0], ["O", "4i", 0.1981, 0, 0.165], ["O", "8j", 0.0039, 0.3021, 0.6693], ["F", "4i", 0.1952, 0, 0.4994], ["F", "4i", 0.2041, 0, 0.8358]], "relaxed_in": "r²SCAN+U (U = 1 eV on V)", "before_relaxation": {"source": "a calculated one from the Materials Project", "space_group": "C2/m", "cell": {"a": 6.919, "b": 6.424, "c": 9.141, "beta": 90.11}, "sites": [["V", "2a", 0, 0, 0], ["V", "2d", 0, 0.5, 0.5], ["V", "4i", 0.0032, 0, 0.3267], ["V", "4i", 0.4559, 0, 0.1655], ["O", "4g", 0, 0.3079, 0], ["O", "4i", 0.1967, 0, 0.1637], ["O", "8j", 0.0045, 0.3037, 0.6698], ["F", "4i", 0.1941, 0, 0.5013], ["F", "4i", 0.2016, 0, 0.8353]]}}, "values": {"formation_energy_eV_per_atom": -2.703, "energy_above_hull_meV_per_atom": 26, "band_gap_eV": 0.63, "gap_is_direct": false, "least_direct_gap_eV": 0.68, "density_g_per_cm3": 4.4, "volume_Å3_per_atom": 10.69, "magnetic_order": "ferrimagnetic", "kind_of_order_is_decided_in_this_method": false, "net_moment_μB_per_formula_unit": 3.0, "dimensions_of_bonding": 3, "is_polar": false, "nearest_neighbours_Å": {"V–O": 1.74, "V–F": 2.0}, "neighbours": {"V1 and V2": "4 O at 1.94 to 1.99 Å and 2 F at 2.02 to 2.09 Å [VO₄F₂ octahedron, angles 80 to 100°]", "V3": "3 O (2 at 1.91 and 1 at 1.97 Å) and 3 F (1 at 2.00, 1 at 2.04 and 1 at 2.06 Å) [VO₃F₃ octahedron, angles 81 to 96°]", "V4": "5 O (1 at 1.74, 2 at 1.94 and 2 at 1.95 Å) and 1 F at 2.36 Å [VO₅F octahedron, uneven bonds, angles 78 to 100°]", "O1 and O3": "3 V at 1.91 to 1.96 Å", "O2": "3 V (1 at 1.74, 1 at 1.97 and 1 at 1.99 Å)", "F1": "3 V (1 at 2.04, 1 at 2.06 and 1 at 2.09 Å)", "F2": "3 V (1 at 2.00, 1 at 2.02 and 1 at 2.36 Å, the nearest two 92° apart)"}, "shortest_distances_of_other_pairs_Å": {"V–V": 2.89}, "lowest_mixture_of_other_formulas": [{"formula": "V2O3F", "space_group": "Imma", "share_of_atoms": 0.667, "formation_energy_eV_per_atom": -2.67, "structure_is_from": "the Materials Project"}, {"formula": "VOF", "space_group": "Pmn2_1", "share_of_atoms": 0.333, "formation_energy_eV_per_atom": -2.847, "structure_is_from": "our own calculations"}], "energy_above_that_mixture_meV_per_atom": 26}, "notes_on_the_results": {"notes": ["Through their 4 O and 2 F, V1 and V2 each share edges with 2 V, and corners with 8 V (V–O/F–V 129 to 134°). Through its 3 O and 3 F, V3 shares edges with 2 V, and corners with 8 V (V–O/F–V 129 to 134°). Through its 5 O and 1 F, V4 shares edges with 2 V, and corners with 8 V (V–O/F–V 129 to 134°).", "Another structure of this formula, one from the Materials Project in space group Pmn2_1, lies 25 meV per atom below the crystal. That structure has a formation energy of −2.728 eV per atom and 10.5 Å³ per atom, and is listed with 18 atoms in its primitive cell. On its own mesh of k-points, that structure's gap is 0.2 eV in r²SCAN+U (a full calculation may find another magnetic order, and a gap that differs by about 1 eV).", "The magnetic order is undecided, since the lowest states are too close to rank with confidence.", "The gap depends on the order: in r²SCAN+U and on the same k-points, another state, with a net moment of 5.0 μB per formula unit, has a gap that is 0.06 eV narrower.", "Occupations of the d shells' natural orbitals, out of 1 for each spin, with U = 1 eV on V: V1, majority 0.97 × 2, 0.27, 0.18, 0.15 and minority 0.25, 0.17, 0.12, 0.07 × 2; V2, majority 0.96, 0.93, 0.33, 0.18, 0.13 and minority 0.25, 0.15, 0.10, 0.08, 0.07; V3, majority 0.97, 0.95, 0.27, 0.25, 0.17 and minority 0.23, 0.15, 0.11, 0.08, 0.06; V4, majority 0.97, 0.33, 0.30, 0.29, 0.27 and minority 0.29, 0.27, 0.18, 0.17, 0.09.", "The electrons with a U may settle in several states, and this is the lowest that a search found in this cell.", "The band gap is indirect, from the zone-boundary point k = (0.5, 0.5, −0.5) to a point near k = (0, 0.4, 0). Both edges of the gap belong to the majority spin. The least direct gap within one spin lies at the zone-boundary point k = (0.5, 0.5, −0.5). Here k is in the reciprocal axes of the conventional cell."]}, "run_times": {"relaxation_and_ground_state": ["The learned potential PET-OMat, first guess at the structure, which DFT may not use (18 atoms): 8 s on 4 vCPUs (AMD EPYC).", "r²SCAN+U single point, 15 runs (18 atoms): from 8 s (64 k-points, light settings) to 33 s (48 k-points, spin-polarised) on 4 vCPUs, summing to 4.2 min.", "r²SCAN+U single point, 23 runs (spin-polarised): from 7 s (36 atoms, 36 k-points, light settings) to 41 s (36 atoms, 96 k-points) on 16 vCPUs, summing to 6.7 min.", "r²SCAN+U search for the lowest filling of the orbitals, 2 runs (18 atoms, 16 k-points, spin-polarised, light settings): 12 s to 2.5 min each on 4 vCPUs (AMD EPYC).", "r²SCAN+U relaxation, 4 runs (spin-polarised): from 22 s (18 atoms, 100 k-points, 7 steps) to 51 s (36 atoms, 50 k-points, 6 steps) on 16 vCPUs, summing to 2.3 min.", "r²SCAN+U single point with band energies, 3 runs (18 atoms, 192 k-points, spin-polarised): from 18 s (bands at 46 k-points) to 51 s (bands at 194 k-points) on 16 vCPUs, summing to 93 s.", "Together these used 3.3 vCPU-hours."]}}